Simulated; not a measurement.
{"formula": "Ag4SeF", "space_group": "P2_1/m", "property": "relaxed structure and formation energy", "method": {"name": "r²SCAN", "program": "dft", "known_error": "On compounds other than oxides and halides in our tests, it missed measured formation enthalpies by 0.06 eV per atom and volumes by 1.6% on average. Its competing phases and elements may have used any of our builds. Put on one zero, their energies agreed within 0.13 meV per atom in nine of ten, but about one magnetic run in fifty ended in another state."}, "notes": ["A learned potential took the relaxation's first steps, and DFT finished it. No distortion of lower symmetry was looked for, except any that an order of spins or orbitals brings, so the crystal may be unstable against one.", "The hull is built from a list of measured and predicted phases of these elements, in the same method. Most of those were relaxed by a learned potential and then loosely by DFT, which in a few left the potential's cell as it was.", "In our tests the cohesive energies of 22 transition metals missed by 0.4 eV per atom on average, and a compound carries its elements' errors in proportion.", "The states at the Fermi level are averaged over about 0.1 eV.", "A label such as Ag1 counts that element's sites, in the structure's order.", "The formation energy is relative to fcc Ag, trigonal Se and F₂ molecules.", "Our list of phases has no other structure of this formula, so none was compared."], "structure": {"cell": {"a": 6.05, "b": 6.163, "c": 6.821, "beta": 116.02}, "sites": [["Ag", "2e", 0.1034, 0.25, 0.3546], ["Ag", "2e", 0.875, 0.25, 0.6342], ["Ag", "4f", 0.3199, 0.0207, 0.7636], ["Se", "2e", 0.7353, 0.25, 0.9415], ["F", "2e", 0.4643, 0.25, 0.3447]], "relaxed_in": "r²SCAN", "before_relaxation": {"source": "a calculated one from the Alexandria database", "space_group": "P2_1/m", "cell": {"a": 6.114, "b": 6.332, "c": 6.885, "beta": 116.11}, "sites": [["Ag", "2e", 0.1024, 0.25, 0.356], ["Ag", "2e", 0.8724, 0.25, 0.636], ["Ag", "4f", 0.3195, 0.0224, 0.7668], ["Se", "2e", 0.7325, 0.25, 0.944], ["F", "2e", 0.4627, 0.25, 0.3407]]}}, "values": {"formation_energy_eV_per_atom": -0.424, "energy_above_hull_meV_per_atom": 65, "cohesive_energy_eV_per_atom": 2.91, "band_gap_eV": 0.0, "states_at_fermi_level_per_eV_per_atom": 0.25, "unenhanced_sommerfeld_coefficient_mJ_per_K2_per_mol_of_atoms": 0.59, "density_g_per_cm3": 7.69, "volume_Å3_per_atom": 19.05, "magnetic_order": "none", "dimensions_of_bonding": 3, "is_polar": false, "nearest_neighbours_Å": {"Ag–F": 2.21, "Ag–Se": 2.58}, "neighbours": {"Ag1": "1 F at 2.21 Å, 1 Se at 2.72 Å and 7 Ag at 2.80 to 3.08 Å", "Ag2": "1 F at 2.40 Å, 1 Se at 2.58 Å and 7 Ag at 2.80 to 3.08 Å", "Ag3": "1 F at 2.42 Å, 2 Se at 2.67 and 2.74 Å and 6 Ag at 2.82 to 3.01 Å", "Se": "6 Ag at 2.58 to 2.74 Å", "F": "4 Ag (1 at 2.21, 1 at 2.40 and 2 at 2.42 Å)"}, "lowest_mixture_of_other_formulas": [{"formula": "Ag2F", "space_group": "P-3m1", "share_of_atoms": 0.5, "formation_energy_eV_per_atom": -0.847, "structure_is_from": "the Materials Project"}, {"formula": "Ag2Se", "space_group": "P2_12_12_1", "share_of_atoms": 0.5, "formation_energy_eV_per_atom": -0.132, "structure_is_from": "the Materials Project"}], "energy_above_that_mixture_meV_per_atom": 65}, "notes_on_the_results": {"notes": ["Through their 1 Se and 1 F, Ag1 and Ag2 each share corners with 8 Ag (Ag–Se/F–Ag 63 to 142°). Through its 2 Se and 1 F, Ag3 shares edges with 2 Ag, and corners with 9 Ag (Ag–Se/F–Ag 63 to 142°).", "No lower state came from starting with parallel spins.", "Its electrons could fill whole bands, but these overlap the next by at least 1.05 eV."]}, "run_times": {"relaxation_and_ground_state": ["The learned potential PET-MAD, first guess at the structure, which DFT may not use (12 atoms): 13 s on 4 vCPUs (AMD EPYC).", "r²SCAN single point, 2 runs (12 atoms): 34 s (150 k-points, light settings) and 40 s (40 k-points, spin-polarised) on 4 vCPUs (Intel Xeon).", "r²SCAN single point, 3 runs (12 atoms): from 9 s (150 k-points, spin-polarised, light settings) to 15 s (384 k-points) on 16 vCPUs, summing to 38 s.", "r²SCAN relaxation (12 atoms, 162 k-points, 5 steps): 24 s on 16 vCPUs (Intel Xeon).", "r²SCAN single point with band energies (12 atoms, 210 k-points, bands at 296 k-points): 16 s on 16 vCPUs (AMD EPYC).", "Together these used 27 vCPU-minutes."]}}